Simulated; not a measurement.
{"formula": "IrCu5", "space_group": "C2/m", "property": "Bader charges", "method": {"name": "r²SCAN, with Bader's analysis of the density", "program": "our DFT code", "known_error": "In our tests on over 100 crystals, our DFT code's and VASP's mean charges of an element differed by 0.01 e in the median, and by about 0.3 e at most, in perchlorates, where our DFT code's match a calculation with all the electrons."}, "notes": ["Sites are numbered by element in the order of the structure's list, and are given only where an element's atoms differ by 0.05 e or more.", "A Bader charge is not an oxidation state: in a salt it's usually smaller, and in an alloy it also counts how the atoms share the space.", "Our own script averages the atoms' charges, and gives any maximum of the density on a bond between two like atoms of a non-metal or metalloid to those atoms.", "Electrons between the atoms, as in an electride, count as an atom's unless the density has a maximum there.", "The values leave out spin–orbit coupling.", "The remaining notes are on the crystal's structure and ground state.", "The magnetic orders were compared without spin–orbit coupling, which is strong on Ir, and can change which is lowest."], "caution": "The crystal's structure or ground state is in some doubt; see the notes after the results.", "structure": {"cell": {"a": 11.057, "b": 2.59, "c": 5.194, "beta": 103.55}, "sites": [["Ir", "2a", 0, 0, 0], ["Cu", "2c", 0, 0, 0.5], ["Cu", "4i", 0.3309, 0, 0.6616], ["Cu", "4i", 0.3309, 0, 0.171]], "relaxed_in": "r²SCAN", "starting_structure": "a calculated one from the Alexandria database"}, "values": {"mean_charges_e": {"Ir": -0.51, "Cu": 0.1}, "charges_of_unlike_sites_e": {"Cu1": 0.14, "Cu2": 0.08, "Cu3": 0.11}, "mean_basin_volumes_Å3": {"Ir": 16.6, "Cu": 11.1}}, "ground_state": {"method": "r²SCAN", "program": "our DFT code", "energy_above_hull_meV_per_atom": 51, "magnetic_order": "ferromagnetic", "kind_of_order_is_decided_in_this_method": false}, "notes_on_the_results": {"notes": ["The remaining notes are on the crystal's structure and ground state.", "The magnetic order is undecided, since the lowest states are too close to rank with confidence. DFT often gives a metal weak moments that the real one lacks, so this one's may not be real.", "Spin–orbit coupling takes the ground state's largest spin moment from 0.36 to 0.21 μB."]}, "run_times": {"this_property": ["Our DFT code, r²SCAN single point with Bader charges (6 atoms, 1,280 k-points, spin-polarised): 43 s on 16 vCPUs (AMD EPYC)."]}}